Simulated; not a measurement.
{"formula": "CaFe3O5", "space_group": "Cmcm", "property": "altermagnetism and spin splitting", "method": {"name": "r²SCAN+U (U = 2.5 eV on Fe)", "program": "dft", "known_error": "Its classing of a given order agreed with a second analysis for all 137 antiferromagnets in our tests, so it is as sure as the calculated order and structure."}, "notes": ["The remaining notes are on the crystal's structure and ground state.", "In our tests on oxides, the gap in r²SCAN with a U missed measured ones by 0.5 eV on average, and was about as often too wide as too narrow.", "r²SCAN+U can choose the wrong magnetic order, or give one to a crystal that really has none."], "caution": "The crystal's structure or ground state is in some doubt; see the notes after the results.", "values": {"is_altermagnet": false, "largest_spin_moment_within_a_sphere_μB": 3.87, "best_other_order_less_best_altermagnet_meV_per_magnetic_atom": -5.3}, "measured": ["Measured: ordered moment 4.124 μB (for Fe, 5 K, neutron powder diffraction)."], "structure": {"cell": {"a": 3.032, "b": 10.109, "c": 12.584}, "sites": [["Ca", "4c", 0, 0.4785, 0.25], ["Fe", "4a", 0, 0, 0], ["Fe", "8f", 0, 0.2669, 0.6101], ["O", "4c", 0, 0.8074, 0.25], ["O", "8f", 0, 0.0969, 0.1357], ["O", "8f", 0, 0.3485, 0.0528]], "relaxed_in": "r²SCAN+U (U = 2.5 eV on Fe)", "starting_structure": "a measured one from the Crystallography Open Database"}, "ground_state": {"method": "r²SCAN+U", "program": "dft", "energy_above_hull_meV_per_atom": 0, "magnetic_order": "antiferromagnetic"}, "notes_on_the_results": {"notes": ["In the calculated order, spins are opposed in all of the Fe1–Fe1 pairs at 3.03 Å and in all of the Fe2–Fe2 pairs at 3.03 Å. An element's sites are numbered as they come in the structure. The real crystal's pattern can be another.", "It isn't an altermagnet, since a translation takes one spin's atoms to the other's, which makes the two spins' bands the same at every k-point. Of the orders that were searched, the best altermagnet lies 5.3 meV per Fe higher.", "The remaining notes are on the crystal's structure and ground state.", "The lowest calculated mixture of competing phases rests on the fitted energy of Fe, with which that metal's compounds are usually off by 0.1 eV for each of its atoms, and seldom by over 0.3. Alloys and other metal-rich compounds of Fe are left out in r²SCAN+U, and one of them might lower the mixture.", "In its magnetic order, a distortion shifts atoms by up to 0.01 Å, which is averaged out in the structure that is given."]}}